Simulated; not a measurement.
{"series": "Guests put into the same voids of amorphous Ta₂N, in which only the guest changes", "guest": "Cu", "host": "amorphous Ta₂N", "what": "One extra Cu atom, put in turn into each cell's roomiest void and the roomiest that lies 4.5 Å or more from that, and the lowest way that was found out of the place in which it comes to rest. That can be the site of a host atom, which it has pushed away. These are single hops, often uphill or with neighbours moving too, and not a path across the film.", "method": "Plane-wave PAW DFT in our DFT code, in neutral cells at the host's own lattice, with a Gaussian smearing of 0.1 eV and no vibrational terms. r²SCAN relaxed the atoms to about 0.025 eV/Å, and ran climbing-image elastic bands to 0.06, at the one k-point (¼, ¼, ¼) and without the program's default test that a top has only one unstable direction. Its energies are single points with a search for lower electronic states, on a shifted 2×2×2 mesh, with a smooth cutoff centred on 510 eV, and are extrapolated to no smearing. PBEsol and RPBE have the same structures, scaled to the host's volume in that functional, with no relaxation or search of their own, so a very low barrier can come out negative. They start from r²SCAN's state, or for a foreign guest from V to Ni afresh, with a moment on it.", "search": "The learned potential PET-MAD-S 1.6 let the guest fall, up to six times, to any lower state that it found within 2 Å or behind a barrier under 0.3 eV. It then pulled it in up to 16 directions until it rested in a well 2 Å or more away, and relaxed up to six of those paths. r²SCAN ran up to four of the lowest. From r²SCAN's start, the learned potential PET-MAD then made bands to up to 32 points around the guest, and r²SCAN ran up to three of the lowest. Where r²SCAN met a lower start, both searches proposed again from there, for up to six rounds in all. r²SCAN's lowest band from the last start that moves the guest 1.8 Å or more is given, with any that ends in a well preferred. In 1 of the voids a lower site or path from a second search for this guest was tried too, with more rounds from any lower start. Most other guests had no second search.", "definitions": "The solution energy is the cell's with the guest, less the host's and that of an atom of the guest's element. Where the host relaxed to a lower state once the guest was taken out, that state is the reference (host_settled_by_eV). The barrier is the path's top over its start, and the top over the element is the sum of those two. Any settling of the glass along the path counts in its top and end. Where the guest's resting place includes the chief moves of a still lower state, which the same cell reached once a guest was taken out in another run, that one is the reference (host_settled_in_another_run_by_eV). An element's reference is its crystal, relaxed in each functional: face-centred cubic Cu. A rate is (kT/h) exp(−barrier/kT), with that prefactor assumed, for a guest that is already at the start. It ignores the hop back, and so is no rate of diffusion. Neighbours lie within 0.45 Å of the sum of the two covalent radii. Charges and volumes are Bader's, and are null where the program warned of unstable basins at or beside the guest, and for Be, whose charges proved erratic. Moments are Hirshfeld's, and in a host that is otherwise no magnet a small one on the cell alone may be an artefact. atoms_near lists those within 3.6 Å of the guest, by their x, y and z from it in Å. band is at the one k-point, and gives each image's distance of the guest from its start in Å, and its energy in eV. Of the other bands, an unfinished one was usually stopped as too high, so its top is no saddle, and one to no well ends under 0.05 eV below its top. band's_warnings are the program's own codes. estimated_change_at_a_relaxed_volume_eV comes from the pressures and the bulk modulus, and isn't included in any value.", "lab_check": "This missed its check. It rests on three loose measurements of Cu's activation energy, with a mark of 25% on average. The last probably includes the energy of solution, and our mean top over the element is 58% under it. We found no value that we could use for amorphous Ta–N, Ta–Si–N, Ti–Si–N, W–N or a carbide. In 32 scored cases in metallic glasses the same barrier was on average 53% off, and too low in all. So these single hops' barriers and rates shouldn't be taken for those of long-range diffusion. No solution energy was checked.", "known_errors": "Sites differ, so in nitrides and carbides a case's mean solution energy has a standard error of about 0.24 eV (34% of its typical size), and its mean barrier one of 0.23 eV (18%). In other hosts those are 0.16 eV (26%) and 0.18 eV (16%). A missed path leaves a barrier too high, and a missed site leaves a solution energy too high and usually its barrier too low. A settling of the glass that no run exposed counts as binding, and leaves a solution energy too low. The later rounds of the search lowered the first round's top by over 0.1 eV in 161 of 791 voids. In 5% of hops the motion across the top is chiefly the host's, so the barrier of the guest's own step may differ. In 15 cases, a search twice as hard from another seed moved 90 solution energies by a mean of 0.24 eV (31% of their mean size): 22 down and 14 up by over 0.1 eV, and at worst by 2.0. It moved 88 barriers by a mean of 0.29 eV (22% of their mean size): 22 down and 24 up by over 0.1 eV, and at worst by 2.5. It moved those 15 cases' mean barriers by a mean of 0.16 eV (12% of their mean size). Going from the one k-point to the mesh moved 1309 barriers of voids and vacancies by a mean of 0.05 eV (5% of their mean size), and a 3×3×3 mesh then moved 16 voids' barriers by a mean of 0.02 eV (1% of their mean size). VASP's r²SCAN, on the same structures, differed from 23 barriers by a mean of 0.005 eV (0.5% of their mean size). The test of a top's order left 13 voids' barriers unchanged, 12 of them in metallic glasses. Three more, in trial cells of nitrides, gave no comparison, as the repeat found a lower start. No larger cell was tried.", "the_host": {"cells": "3 periodic cells with no surface, chosen from four or five for a low energy and no strong Bragg peak, though so small a cell can be partly ordered or demixed. Learned potentials quenched them from the melt (NEP89, under 1 GPa, at about 600 K/ps; PET-MAD-S 1.6 at about 3000 K/ps), with springs to keep hot anions from pairing. The learned PET-MAD-S 1.6 annealed each briefly and kept whichever of 460 or more local disturbances, swaps of unlike atoms among them, lowered it, and r²SCAN relaxed it to about zero stress. Such a glass can still settle further, and a deposited film can be more porous, less pure or crystalline.", "atoms_in_a_cell": {"N": 36, "Ta": 72}, "in_r²SCAN_without_spin": {"density_g_cm3": 14.87, "one_cell's_rough_bulk_modulus_GPa": 240, "states_at_the_Fermi_level_per_eV_and_atom": 0.42, "mean_Bader_charges_e": {"N": -1.76, "Ta": 0.88}}}, "over_the_voids": {"solution_energy_eV": {"count": 6, "mean": {"PBEsol": -0.12, "RPBE": 0.11}, "r²SCAN's_range": [-0.51, 0.66], "r²SCAN's_standard_error": 0.19, "methods'_agreement_beyond_0.05_eV": {"on_each_member's_sign": {"agree": 5, "disagree": 0, "too_close_to_tell": 1}, "on_each_pair's_order": {"agree": 14, "disagree": 0, "too_close_to_tell": 1}}}, "barrier_eV": {"count": 6, "mean": {"r²SCAN": 1.77, "PBEsol": 1.82, "RPBE": 1.66}, "r²SCAN's_range": [2.23], "r²SCAN's_standard_error": 0.19, "methods'_agreement_beyond_0.05_eV": {"on_each_member's_sign": {"agree": 6, "disagree": 0}, "on_each_pair's_order": {"agree": 13, "disagree": 0, "too_close_to_tell": 2}}}, "top_over_the_element_eV": {"count": 6, "mean": {"r²SCAN": 1.83, "PBEsol": 1.7, "RPBE": 1.77}, "r²SCAN's_range": [1.43, 2.77], "r²SCAN's_standard_error": 0.22, "methods'_agreement_beyond_0.05_eV": {"on_each_member's_sign": {"agree": 6, "disagree": 0}, "on_each_pair's_order": {"agree": 12, "disagree": 0, "too_close_to_tell": 3}}}}, "voids": [{"cell": 1, "doubts": ["Some of these results are doubtful; see the notes after them."], "solution_energy_eV": {"r²SCAN": -0.51, "PBEsol": -0.66, "RPBE": -0.44}, "barrier_eV": {"r²SCAN": 2.23, "PBEsol": 2.24, "RPBE": 2.15}, "top_over_the_element_eV": {"r²SCAN": 1.73, "PBEsol": 1.58, "RPBE": 1.71}, "end_over_start_eV": {"r²SCAN": 2.05, "PBEsol": 2.12, "RPBE": 1.94}, "barrier_in_VASP_on_the_same_structures_eV": {"r²SCAN": 2.23}, "log10_of_the_hop's_rate_per_s": {"100 °C": {"r²SCAN": -17.3, "PBEsol": -17.4, "RPBE": -16.1, "spread": 1.3}, "400 °C": {"r²SCAN": -3.6, "PBEsol": -3.7, "RPBE": -2.9, "spread": 0.8}}, "host_settled_by_eV": {"r²SCAN": 0.37}, "in_r²SCAN": {"start's_distance_from_the_void_Å": 0.5, "at_the_start": {"neighbours": {"Ta": {"count": 8, "shortest_Å": 2.54, "mean_Å": 2.71}}, "charge_e": -0.78, "volume_Å³": 15.2, "moment_μB": 0.0}, "host_atoms_displaced_over_1_Å_at_the_start": {"N": 2, "Ta": 1}, "rise_in_the_cell's_pressure_on_insertion_GPa": 0.68, "estimated_change_at_a_relaxed_volume_eV": {"solution_energy": -0.02, "barrier": -0.03}, "at_the_top": {"neighbours": {"N": {"count": 2, "shortest_Å": 2.03, "mean_Å": 2.08}, "Ta": {"count": 9, "shortest_Å": 2.48, "mean_Å": 2.93}}, "charge_e": -0.25, "volume_Å³": 14.2, "moment_μB": 0.0, "atoms_near": "N -1.20 -1.36 -0.90; N -1.17 0.45 1.73; Ta 1.86 -1.28 -1.03; Ta -0.27 2.26 1.39; Ta -2.67 0.34 0.04; Ta -0.56 2.37 -1.36; Ta 0.89 -0.11 2.72; Ta 2.38 1.69 0.39; N -0.38 0.86 -2.82; Ta -0.37 -1.20 -2.87; Ta 1.78 0.80 -2.79; Ta -0.44 -3.33 -0.60; N 1.62 -3.16 -0.38"}, "moving_most_across_the_top": "Ta, 2.5 Å from the guest", "at_the_end": {"neighbours": {"N": {"count": 2, "shortest_Å": 2.06, "mean_Å": 2.12}, "Ta": {"count": 9, "shortest_Å": 2.58, "mean_Å": 2.93}}, "charge_e": -0.18, "volume_Å³": 14.3, "moment_μB": 0.0}, "jump_Å": 3.12, "neighbours_left_behind": 5, "other_atoms_that_moved_over_1_Å": ["N 3.0", "Ta 1.6"], "band": [[0.0, 0.0], [0.1, 0.86], [0.1], [0.1, 1.56], [0.1, 0.62], [0.2, 0.37], [1.1, 1.3], [2.0, 1.52], [2.8, 1.58], [3.0], [3.1, 1.81]], "other_bands'_tops_eV": ["2.18 (unfinished)", "2.22 (unfinished)", "2.22 (unfinished)", "3.34 (unfinished)"], "moved_with_spin": false, "rise_in_the_cell's_pressure_from_start_to_top_GPa": 0.49}, "notes_on_the_results": {"doubts": ["The host settled by 0.4 eV around this guest, so its cell is no longer quite the one that other guests met."]}}, {"cell": 1, "solution_energy_eV": {"PBEsol": 0.24, "RPBE": 0.47}, "barrier_eV": {"PBEsol": 1.08, "RPBE": 1.0}, "top_over_the_element_eV": {"PBEsol": 1.32, "RPBE": 1.48}, "end_over_start_eV": {"PBEsol": -0.02, "RPBE": 0.09}, "log10_of_the_hop's_rate_per_s": {"100 °C": {"r²SCAN": -0.9, "PBEsol": -1.7, "RPBE": -0.7, "spread": 1.0}, "400 °C": {"r²SCAN": 5.5, "PBEsol": 5.1, "RPBE": 5.6, "spread": 0.5}}, "in_r²SCAN": {"start's_distance_from_the_void_Å": 0.6, "at_the_start": {"neighbours": {"N": {"count": 1, "shortest_Å": 2.01, "mean_Å": 2.01}, "Ta": {"count": 9, "shortest_Å": 2.45, "mean_Å": 2.84}}, "charge_e": -0.48, "volume_Å³": 13.9, "moment_μB": 0.0}, "host_atoms_displaced_over_1_Å_at_the_start": {}, "rise_in_the_cell's_pressure_on_insertion_GPa": 0.9, "estimated_change_at_a_relaxed_volume_eV": {"solution_energy": -0.02, "barrier": -0.02}, "at_the_top": {"neighbours": {"N": {"count": 2, "shortest_Å": 1.94, "mean_Å": 2.13}, "Ta": {"count": 8, "shortest_Å": 2.37, "mean_Å": 2.84}}, "charge_e": -0.32, "volume_Å³": 13.7, "moment_μB": 0.0, "atoms_near": "N 1.46 1.28 0.00; N 0.84 -0.71 2.05; Ta 0.54 1.12 -2.02; Ta -0.38 -2.18 0.97; Ta -0.98 0.34 2.30; Ta 1.08 -1.98 -1.51; N -1.75 0.95 -2.02; Ta -0.09 2.79 0.59; N -2.40 -1.04 1.69; Ta 2.01 1.19 2.11; Ta -2.48 2.00 -0.48; Ta 3.45 0.12 -0.04; Ta -1.50 -0.73 -3.17"}, "moving_most_across_the_top": "the guest", "at_the_end": {"neighbours": {"N": {"count": 2, "shortest_Å": 1.92, "mean_Å": 1.96}, "Ta": {"count": 7, "shortest_Å": 2.5, "mean_Å": 2.67}}, "charge_e": -0.41, "volume_Å³": 13.7, "moment_μB": 0.0}, "jump_Å": 2.35, "neighbours_left_behind": 6, "other_atoms_that_moved_over_1_Å": [], "band": [[0.0, 0.0], [0.4, 0.22], [1.2, 1.02], [1.7, 0.79], [1.8, 0.74], [2.2, 0.49], [2.3, 0.25], [2.4, 0.13]], "other_bands'_tops_eV": ["1.02", "1.02", "1.32 (unfinished)", "2.17 (unfinished)"], "moved_with_spin": false, "rise_in_the_cell's_pressure_from_start_to_top_GPa": 0.45}}, {"cell": 2, "solution_energy_eV": {"r²SCAN": 0.15, "PBEsol": 0.11, "RPBE": 0.25}, "barrier_eV": {"r²SCAN": 1.98, "PBEsol": 2.05, "RPBE": 1.75}, "top_over_the_element_eV": {"r²SCAN": 2.13, "PBEsol": 2.16, "RPBE": 2.0}, "end_over_start_eV": {"r²SCAN": 1.85, "PBEsol": 1.87, "RPBE": 1.67}, "log10_of_the_hop's_rate_per_s": {"100 °C": {"r²SCAN": -13.8, "PBEsol": -14.7, "RPBE": -10.8, "spread": 3.9}, "400 °C": {"r²SCAN": -1.7, "PBEsol": -2.2, "RPBE": 0.0, "spread": 2.2}}, "in_r²SCAN": {"start's_distance_from_the_void_Å": 0.1, "at_the_start": {"neighbours": {"Ta": {"count": 8, "shortest_Å": 2.45, "mean_Å": 2.61}}, "charge_e": -1.18, "volume_Å³": 14.9, "moment_μB": 0.0, "atoms_near": "Ta 2.21 1.04 -0.16; Ta -2.03 -0.49 1.33; Ta -1.45 -1.25 -1.61; Ta 1.79 -1.78 -0.17; Ta -1.69 1.84 -0.67; Ta 0.73 -0.54 2.43; Ta 0.00 2.17 1.62; N -1.12 0.74 -2.47; Ta 1.06 0.10 -2.83; N 2.05 1.18 2.00; N -2.08 -2.35 0.29; N 1.74 1.88 -2.11; N 1.22 3.09 0.27; Ta -0.33 -3.28 1.22"}, "host_atoms_displaced_over_1_Å_at_the_start": {}, "rise_in_the_cell's_pressure_on_insertion_GPa": 1.43, "estimated_change_at_a_relaxed_volume_eV": {"solution_energy": -0.04, "barrier": -0.15}, "at_the_top": {"neighbours": {"Ta": {"count": 7, "shortest_Å": 2.31, "mean_Å": 2.6}}, "charge_e": -0.89, "volume_Å³": 14.8, "moment_μB": 0.0, "atoms_near": "Ta 1.39 0.51 1.77; Ta -2.23 0.97 -0.22; Ta -0.52 -0.63 -2.33; N -0.55 -2.31 0.76; Ta 2.42 0.23 -1.03; Ta 0.27 2.23 -1.63; N -2.25 -1.06 -1.26; Ta -0.92 -1.06 2.41; Ta 1.55 -2.08 1.03; N 1.25 0.68 -2.71; N 3.06 -0.47 0.90; N -2.79 -0.14 1.63; Ta -2.72 -2.11 0.49; N -1.84 2.89 -1.06"}, "moving_most_across_the_top": "the guest", "at_the_end": {"neighbours": {"N": {"count": 1, "shortest_Å": 2.07, "mean_Å": 2.07}, "Ta": {"count": 9, "shortest_Å": 2.37, "mean_Å": 2.75}}, "charge_e": -0.64, "volume_Å³": 13.5, "moment_μB": 0.0}, "jump_Å": 3.17, "neighbours_left_behind": 5, "other_atoms_that_moved_over_1_Å": [], "band": [[0.0, 0.0], [0.1, 0.57], [0.1, 0.63], [0.4, 0.58], [1.2, 0.93], [1.8, 1.25], [2.3, 1.73], [2.7, 1.96], [3.2, 1.86]], "other_bands'_tops_eV": ["1.96", "2.38 (unfinished)", "2.54 (unfinished)", "2.57 (unfinished)"], "moved_with_spin": false, "rise_in_the_cell's_pressure_from_start_to_top_GPa": 1.65}}, {"cell": 2, "solution_energy_eV": {"r²SCAN": 0.66, "PBEsol": 0.38, "RPBE": 0.63}, "barrier_eV": {"r²SCAN": 2.11, "PBEsol": 2.18, "RPBE": 2.11}, "top_over_the_element_eV": {"r²SCAN": 2.77, "PBEsol": 2.56, "RPBE": 2.74}, "end_over_start_eV": {"r²SCAN": -0.23, "RPBE": -0.09}, "log10_of_the_hop's_rate_per_s": {"100 °C": {"r²SCAN": -15.5, "PBEsol": -16.6, "RPBE": -15.6, "spread": 1.1}, "400 °C": {"r²SCAN": -2.6, "PBEsol": -3.2, "RPBE": -2.7, "spread": 0.6}}, "in_r²SCAN": {"start's_distance_from_the_void_Å": 0.6, "at_the_start": {"neighbours": {"N": {"count": 2, "shortest_Å": 2.17, "mean_Å": 2.31}, "Ta": {"count": 8, "shortest_Å": 2.49, "mean_Å": 2.78}}, "charge_e": -0.47, "volume_Å³": 14.8, "moment_μB": 0.0, "atoms_near": "N -0.66 -2.04 -0.31; N 1.87 -1.13 -1.09; Ta -0.92 1.00 -2.08; Ta 2.56 0.27 0.32; Ta -1.62 -1.36 1.57; Ta 0.59 0.64 2.51; Ta 1.23 -2.60 0.32; Ta 1.29 2.57 -0.59; Ta 0.31 -1.74 -2.36; Ta -2.46 -1.43 -1.25; N 2.00 2.04 1.31; N -1.52 0.48 2.77; N -3.22 -0.51 0.53; N -0.50 2.91 -1.60; N -2.75 2.13 -0.07; Ta 2.13 0.36 -2.77; N -1.42 -0.86 -3.11"}, "host_atoms_displaced_over_1_Å_at_the_start": {"N": 1}, "rise_in_the_cell's_pressure_on_insertion_GPa": 1.96, "estimated_change_at_a_relaxed_volume_eV": {"solution_energy": -0.08, "barrier": -0.1}, "at_the_top": {"neighbours": {"N": {"count": 1, "shortest_Å": 2.03, "mean_Å": 2.03}, "Ta": {"count": 6, "shortest_Å": 2.35, "mean_Å": 2.6}}, "charge_e": -0.76, "volume_Å³": 15.1, "moment_μB": 0.0, "atoms_near": "N -0.15 1.98 -0.41; Ta -0.38 1.46 1.80; Ta 1.47 -1.29 1.31; Ta 0.24 -1.65 -1.68; Ta -1.55 0.79 -1.61; Ta 1.89 0.83 -1.95; N 1.37 0.61 2.49; N 2.08 -2.05 -0.64; N -3.14 -0.43 -0.97; Ta -2.48 -2.20 0.26; Ta 1.27 3.24 0.43; Ta -3.39 0.68 0.90"}, "moving_most_across_the_top": "the guest", "at_the_end": {"neighbours": {"Ta": {"count": 8, "shortest_Å": 2.41, "mean_Å": 2.62}}, "charge_e": -1.07, "volume_Å³": 14.8, "moment_μB": 0.0}, "jump_Å": 3.82, "neighbours_left_behind": 8, "other_atoms_that_moved_over_1_Å": ["N 2.9"], "band": [[0.0, 0.0], [0.1, 0.73], [0.1, 0.96], [0.1, 0.64], [0.1, 0.08], [0.8, 0.24], [1.4, 0.35], [2.0, 1.19], [2.8, 2.12], [3.7, -0.04], [3.8, -0.28]], "other_bands'_tops_eV": ["2.14", "2.50 (unfinished)", "2.59 (unfinished)", "3.57 (unfinished)"], "moved_with_spin": false, "rise_in_the_cell's_pressure_from_start_to_top_GPa": 1.01}}, {"cell": 3, "solution_energy_eV": {"r²SCAN": 0.09, "PBEsol": 0.02, "RPBE": 0.2}, "barrier_eV": {"r²SCAN": 1.39, "PBEsol": 1.45, "RPBE": 1.24}, "top_over_the_element_eV": {"r²SCAN": 1.47, "PBEsol": 1.46, "RPBE": 1.43}, "end_over_start_eV": {"r²SCAN": 1.1, "PBEsol": 1.18, "RPBE": 0.98}, "log10_of_the_hop's_rate_per_s": {"100 °C": {"r²SCAN": -5.9, "PBEsol": -6.7, "RPBE": -3.8, "spread": 2.9}, "400 °C": {"r²SCAN": 2.8, "PBEsol": 2.3, "RPBE": 3.9, "spread": 1.6}}, "host_settled_in_another_run_by_eV": {"r²SCAN": 1.76}, "in_r²SCAN": {"start's_distance_from_the_void_Å": 0.2, "at_the_start": {"neighbours": {"N": {"count": 2, "shortest_Å": 1.97, "mean_Å": 2.14}, "Ta": {"count": 10, "shortest_Å": 2.53, "mean_Å": 2.87}}, "charge_e": -0.39, "volume_Å³": 13.6, "moment_μB": 0.0}, "host_atoms_displaced_over_1_Å_at_the_start": {"N": 4}, "rise_in_the_cell's_pressure_on_insertion_GPa": 0.44, "estimated_change_at_a_relaxed_volume_eV": {"solution_energy": 0.0, "barrier": -0.08}, "at_the_top": {"neighbours": {"N": {"count": 1, "shortest_Å": 2.14, "mean_Å": 2.14}, "Ta": {"count": 7, "shortest_Å": 2.41, "mean_Å": 2.82}}, "charge_e": -0.46, "volume_Å³": 15.8, "moment_μB": 0.0}, "moving_most_across_the_top": "the guest", "at_the_end": {"neighbours": {"Ta": {"count": 7, "shortest_Å": 2.44, "mean_Å": 2.63}}, "charge_e": -0.92, "volume_Å³": 16.2, "moment_μB": 0.0}, "jump_Å": 2.69, "neighbours_left_behind": 9, "other_atoms_that_moved_over_1_Å": ["N 1.5"], "band": [[0.0, 0.0], [0.1, 0.51], [0.2, 0.15], [0.3, 0.05], [1.0, 0.87], [1.9], [2.7, 1.25]], "other_bands'_tops_eV": ["1.54", "1.54", "3.80 (unfinished)", "3.89 (unfinished)"], "moved_with_spin": false, "rise_in_the_cell's_pressure_from_start_to_top_GPa": 1.6}}, {"cell": 3, "took_the_site_of_a_host_atom": "N", "solution_energy_eV": {"PBEsol": -0.81, "RPBE": -0.45}, "barrier_eV": {"r²SCAN": 1.89, "PBEsol": 1.95, "RPBE": 1.72}, "top_over_the_element_eV": {"r²SCAN": 1.43, "PBEsol": 1.14, "RPBE": 1.27}, "end_over_start_eV": {"r²SCAN": 1.77, "PBEsol": 1.81, "RPBE": 1.64}, "log10_of_the_hop's_rate_per_s": {"100 °C": {"r²SCAN": -12.7, "PBEsol": -13.4, "RPBE": -10.3, "spread": 3.1}, "400 °C": {"r²SCAN": -1.0, "PBEsol": -1.4, "RPBE": 0.3, "spread": 1.7}}, "in_r²SCAN": {"start's_distance_from_the_void_Å": 2.5, "at_the_start": {"neighbours": {"Ta": {"count": 8, "shortest_Å": 2.46, "mean_Å": 2.69}}, "charge_e": -0.95, "volume_Å³": 15.6, "moment_μB": 0.0, "atoms_near": "Ta 2.45 -0.13 0.24; Ta -1.93 -1.19 -1.08; Ta -1.94 1.52 0.53; Ta 1.27 2.29 -0.41; Ta -0.10 -1.59 2.14; Ta 0.74 -2.54 -0.78; Ta 0.90 1.29 2.43; N 1.74 -0.58 2.25; N -2.37 0.92 -1.46; Ta 1.42 0.34 -2.63; N 2.41 -1.24 -1.56; N -1.03 3.17 -0.33; N -1.27 -3.09 -0.34; N -1.04 2.29 2.43; N 0.89 2.43 -2.42; N 0.89 -3.22 1.33"}, "host_atoms_displaced_over_1_Å_at_the_start": {"N": 1, "Ta": 2}, "rise_in_the_cell's_pressure_on_insertion_GPa": 1.49, "estimated_change_at_a_relaxed_volume_eV": {"solution_energy": -0.05, "barrier": -0.09}, "at_the_top": {"neighbours": {"Ta": {"count": 8, "shortest_Å": 2.39, "mean_Å": 2.78}}, "charge_e": -0.78, "volume_Å³": 15.4, "moment_μB": 0.0}, "moving_most_across_the_top": "the guest", "at_the_end": {"neighbours": {"N": {"count": 1, "shortest_Å": 2.14, "mean_Å": 2.14}, "Ta": {"count": 9, "shortest_Å": 2.44, "mean_Å": 2.78}}, "charge_e": -0.7, "volume_Å³": 14.6, "moment_μB": 0.0}, "jump_Å": 2.4, "neighbours_left_behind": 4, "other_atoms_that_moved_over_1_Å": [], "band": [[0.0, 0.0], [0.3, 0.15], [0.7, 0.63], [1.0, 1.13], [1.4, 1.63], [1.9, 1.82], [2.4, 1.7]], "other_bands'_tops_eV": ["1.82", "3.29 (unfinished)", "4.96 (unfinished)"], "moved_with_spin": false, "rise_in_the_cell's_pressure_from_start_to_top_GPa": 1.05}}], "run_times": ["a search for paths on the learned potential PET-MAD-S 1.6 (109 atoms): 3,102 s on 16 vCPUs (AMD EPYC).", "r²SCAN relaxations and elastic bands in our DFT code, for a guest in a void, 15 runs (109 atoms): 35 to 121 s each on one H200.", "searches for saddles and their ends with the learned potential PET-MAD, and not DFT, 9 runs (109 atoms): 672 to 2,973 s each on 16 vCPUs (AMD EPYC, Intel Xeon).", "r²SCAN relaxations and elastic bands in our DFT code, for a guest in a void, 3 runs (109 atoms): 38 to 90 s each on one H100.", "a search for paths on the learned potential PET-MAD-S 1.6, 2 runs (109 atoms): 776 to 1,371 s each on 4 vCPUs (AMD EPYC, Intel Xeon).", "searches for lower electronic states, and single points in r²SCAN, PBEsol and RPBE, in our DFT code, 3 runs (108 to 109 atoms): 49 to 152 s each on one H100.", "searches for lower electronic states, and single points in r²SCAN, PBEsol and RPBE, in our DFT code, 9 runs (108 to 109 atoms): 58 to 155 s each on one H200.", "r²SCAN relaxation of an element's crystal in our DFT code (1 atoms): 9 s on 8 vCPUs (AMD EPYC).", "PBEsol relaxation of an element's crystal in our DFT code (1 atoms): 7 s on 8 vCPUs (AMD EPYC).", "RPBE relaxation of an element's crystal in our DFT code (1 atoms): 8 s on 8 vCPUs (AMD EPYC)."]}